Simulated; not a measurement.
{"formula": "TaFeCoAl", "space_group": "F-43m", "property": "optical response and colour of a metal", "method": {"name": "r²SCAN", "program": "dft", "known_error": "In our tests on 21 metals, its reflectance near 633 nm missed the measured one by 4 percentage points in the median, but by 19 to 28 in copper, TiN and AuAl₂, and in an earlier test by 38 in VN."}, "notes": ["The spectrum is that of independent particles, without local fields or spin–orbit coupling. The free electrons' damping isn't calculated, but taken as 0.1 eV. The transitions between bands are smeared by 0.1 eV, and their lifetimes, which would smooth peaks and dips, are left out.", "A reflectance is a flat surface's at normal incidence, and the colour is that of its mirror reflection in daylight. They and ε are means over polarisations. The film is free-standing and has that mean ε, and the sunlight is AM1.5G. The sphere is far smaller than the wavelength, and a value for a range is a mean over photon energy. The dip is the lowest clear local minimum from 390 to 750 nm, and its place is only rough.", "These are the figures of the magnetic order that is given, and can change much with that order. The plasma energy and colour can be far off if the moments are false. Its magnetic order, with its orbitals, has less symmetry than the structure, and so adds to any difference between polarisations. Domains, or warmth, would average that part out.", "The lowest plasmon is taken as the first energy at which ε₁ rises through zero with an ε₂ under 2, or under 5 if that zero is sharp. The strongest peak of energy loss can lie far higher. Over 8 eV ε₁ often grazes zero, so the plasmon can be many eV wide, and another zero could have counted. Its energy hasn't been tested against measurement.", "The remaining notes are on the crystal's structure and ground state.", "r²SCAN puts the magnetic metals Cr, Fe and Co too low in energy beside many of their compounds, so one that has been made can seem unstable, most of all where that element is among its competing phases.", "r²SCAN can give a metal moments that are too large, or that the real one lacks, and can choose the wrong order."], "caution": "The crystal's structure or ground state is in some doubt; see the notes after the results.", "values": {"unscreened_plasma_energy_of_free_electrons_eV": 3.77, "polarisation_of_plasmon_and_onset": "in the direction in which the crystal conducts best", "lowest_plasmon_eV": 20.73, "interband_onset_eV": null, "reflectance_percent": {"450 nm": 53, "550 nm": 48, "633 nm": 46, "650 nm": 45}, "permittivity_at_633_nm": {"ε1": 15, "ε2": 16}, "dip_in_reflectance": {"wavelength_nm": 670, "reflectance_percent": 45}, "interband_ε2": {"0.5 eV": 11, "0.75 eV": 12, "1 eV": 14, "1.25 eV": 16, "1.5 eV": 18, "2 eV": 16, "3 eV": 21, "5 eV": 10}, "colour_CIELAB": {"L*": 75, "a*": 0, "b*": -5, "C*": 5}, "sunlight_absorbed_by_an_opaque_piece_percent": 50, "daylight_through_a_10_nm_film_percent": 21, "width_of_hyperbolic_range_eV": null, "absorption_of_a_small_sphere_in_water_um2_per_um3": {"400 to 700 nm": 7.8, "700 to 1350 nm": 4.7}, "mean_interband_ε2_from_800_to_2500_nm": 14}, "structure": {"cell": {"a": 5.928}, "sites": [["Ta", "4a", 0, 0, 0], ["Fe", "4c", 0.25, 0.25, 0.25], ["Co", "4d", 0.75, 0.75, 0.75], ["Al", "4b", 0.5, 0.5, 0.5]], "relaxed_in": "r²SCAN", "starting_structure": "a calculated one from the Open Quantum Materials Database"}, "ground_state": {"method": "r²SCAN", "program": "dft", "energy_above_hull_meV_per_atom": 15, "magnetic_order": "antiferromagnetic"}, "notes_on_the_results": {"notes": ["The free electrons' plasma energy is 3.77 eV (4.5 along a, 4.5 along b and 1.2 along c). The plasmon is given for light polarised in the direction in which the crystal conducts best. That polarisation's ε₁ first rises through zero at 0.93 eV, but with an ε₂ of 18 that is too damped to count as a plasmon. The lowest zero that is sharp, or has little loss, is the plasmon at 20.73 eV.", "Up to 8 eV, the mean ε₂ of the transitions between bands has local peaks of 26 at 2.7 eV, 25 at 3.8 eV and 7.2 at 7.2 eV. For light polarised in the direction in which the crystal conducts best, the ε₂ of the transitions between bands is already over 1 at 0.3 eV, the lowest energy that is looked at, so no onset is given. A clear window, in which it stays under 1 just above the plasmon, is looked for only where the plasmon lies under 5 eV.", "At 633 nm, depending on the polarisation, the reflectance runs from 44 to 50%, a contrast of 6 points.", "The absorption of a small sphere of it in water has no strong, clear peak between 0.5 and 5 eV, but rises to 52 μm² per μm³ by 5 eV. The sphere's plasmon needs ε₁ near −3.5 and a small ε₂.", "From 0.3 eV, the lowest energy that is looked at, to 0.66 eV the crystal is hyperbolic: ε₁ is negative for one polarisation and positive for another, and in both larger in size than ε₂. The loss matters least at 0.44 eV, where ε is −81 + 38i along a and 24 + 8.2i along c. Its upper end is set by the negative ε₁, and just beyond it ε is −19 + 20i along a.", "The order of its spins splits polarisations that the structure makes alike, so its contrast between polarisations and any hyperbolic range may owe something to that order, and aren't given as values.", "The remaining notes are on the crystal's structure and ground state.", "In its magnetic order, a distortion strains the crystal by up to 2.2%, which is averaged out in the structure that is given."]}, "run_times": {"this_property": ["r²SCAN single point with independent-particle optics (8 atoms, 864 k-points, 114 bands, k·p interpolation between the k-points, spin-polarised): 3.1 min on 4 vCPUs (AMD EPYC)."]}}